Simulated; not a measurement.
{"formula": "LaRh2Zn9", "space_group": "I4_1/amd", "property": "electric field gradients and quadrupole couplings", "method": {"name": "r²SCAN", "program": "dft", "known_error": "In our tests on 74 crystals, 83 quadrupole couplings of various elements lay typically 10% from the measured ones, and within 25% four times in five, though small ones can be far off."}, "caution": "Some of these results are doubtful; see the notes after them.", "values": {"sites": null}, "structure": {"origin_choice": 2, "cell": {"a": 10.478, "c": 6.911}, "sites": [["La", "4a", 0, 0.75, 0.125], ["Rh", "8d", 0, 0, 0.5], ["Zn", "4b", 0, 0.25, 0.375], ["Zn", "32i", 0.1228, 0.0427, 0.1854]], "relaxed_in": "r²SCAN", "starting_structure": "a calculated one from the Alexandria database"}, "ground_state": {"method": "r²SCAN", "program": "dft", "energy_above_hull_meV_per_atom": 10, "magnetic_order": "none"}, "notes_on_the_results": {"notes": ["The gradients are for atoms at rest. Vzz is the tensor's principal value of largest size, in 10²¹ V/m², and η its asymmetry. C_Q is the size of eQVzz/h, for ¹³⁹La, which has spin 7/2 and Q = +206 mb (Stone, IAEA, INDC(NDS)-0833, 2021). A site's number counts its element's sites in the structure's order. None is given as a value, since a gradient at La didn't settle.", "The gradient at La didn't settle, since its Vzz of about +0.06 changes by 0.06 on a coarser mesh of k-points.", "Vzz at other sites: Rh +6.14, Zn1 +2.85, Zn2 −4.54 (with η = 0.99, so of unsure sign).", "At another element's site that isn't called unsure, a coarser mesh of k-points may change the gradient by up to a quarter, or by 0.04 × 10²¹ V/m² where it is small."]}, "run_times": {"this_property": ["r²SCAN single point with electric field gradients, 2 runs (24 atoms): 33 s (256 k-points) and 40 s (500 k-points) on 16 vCPUs (Intel Xeon)."]}}